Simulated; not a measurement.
{"formula": "YSc3O6", "space_group": "Ia-3", "property": "phonon spectrum", "method": {"name": "harmonic phonons by finite displacements in r²SCAN", "program": "The DFT code for the forces and phonopy 4.13 for the interpolation, with our own scripts for the force constants and sums", "known_error": "In our tests of r²SCAN on insulators without moments, the highest optical frequency at Γ, without any longitudinal shift, was typically 1.3% from the measured one (91 crystals) and the entropy at 298 K 1.2% (62), with nine in ten within about 6 and 4%, but one soft polar mode was 30% too low."}, "notes": ["The force constants are from frozen waves at 3 distinct wavevectors, on a superlattice that is at least 17 Å across.", "The LO–TO splitting is from Born charges and ε∞ found by perturbation theory with r²SCAN.", "The optical frequencies at Γ are without the shift of the longitudinal modes.", "The sums over the modes are given whether or not the crystal survives to each temperature, and leave out anharmonicity and thermal expansion.", "An instability between the calculated wavevectors could be missed, as could a weak one to a uniform strain.", "The Debye temperature is that of a Debye spectrum with the same mean frequency, and can lie far from the usual one, which rests on the sound waves.", "The dispersion's lines are in the reciprocal axes of the conventional cell, and run from Γ up to the wave that doubles the primitive cell. A point with * is interpolated, which is least sure for the lowest branches, and can make a real mode imaginary. At ζ = 0 the longitudinal modes have their shift for that direction. Only the lowest and the highest modes are listed, and … stands for the rest.", "The remaining notes are on the crystal's structure and ground state.", "The gap in r²SCAN is typically 20 to 30% too narrow, by our tests."], "values": {"has_imaginary_modes": false, "highest_frequency_cm-1": 702, "optical_frequencies_at_gamma_cm-1": [103, 123, 123, 123, 152, 152, 168, 168, 168, 174, 174, 174, 188, 191, 191, 191, 198, 198, 198, 212, 212, 212, 240, 240, 240, 253, 253, 253, 261, 261, 261, 271, 271, 271, 277, 277, 285, 285, 297, 300, 300, 300, 301, 301, 301, 309, 309, 309, 332, 332, 333, 333, 333, 335, 335, 335, 338, 338, 338, 357, 366, 366, 366, 370, 370, 370, 372, 372, 383, 399, 399, 399, 415, 415, 415, 420, 420, 420, 425, 425, 429, 429, 429, 443, 443, 450, 453, 453, 453, 464, 484, 484, 484, 494, 494, 494, 500, 500, 500, 518, 518, 518, 538, 586, 586, 586, 606, 606, 606, 609, 613, 613, 641, 641, 652, 652, 652], "highest_longitudinal_frequency_at_gamma_cm-1": 702, "frequencies_at_zone_boundary_cm-1": {"N": [86, 86, 102, 102, 113, 113, 130, 130, 146, 146, 161, 161, 172, 172, 177, 177, 186, 186, 198, 198, 200, 200, 211, 211, 220, 220, 231, 231, 240, 240, 256, 256, 262, 262, 266, 266, 279, 279, 280, 280, 287, 287, 290, 290, 297, 297, 304, 304, 311, 311, 329, 329, 331, 331, 339, 339, 342, 342, 349, 349, 360, 360, 364, 364, 370, 370, 374, 374, 377, 377, 383, 383, 394, 394, 404, 404, 408, 408, 418, 418, 425, 425, 428, 428, 434, 434, 436, 436, 441, 441, 450, 450, 489, 489, 494, 494, 496, 496, 505, 505, 511, 511, 516, 516, 560, 560, 583, 583, 594, 594, 609, 609, 623, 623, 633, 633, 656, 656, 681, 681], "H": [102, 102, 102, 115, 126, 126, 128, 128, 128, 147, 157, 157, 157, 166, 166, 176, 176, 181, 181, 181, 198, 198, 198, 225, 246, 247, 247, 247, 253, 253, 253, 258, 258, 259, 259, 259, 261, 261, 261, 285, 285, 285, 294, 294, 296, 296, 296, 302, 320, 320, 320, 329, 329, 330, 330, 330, 340, 341, 341, 341, 350, 350, 350, 377, 378, 378, 382, 382, 382, 382, 382, 389, 393, 393, 393, 403, 403, 403, 404, 404, 413, 413, 413, 431, 431, 431, 443, 443, 443, 461, 466, 466, 466, 488, 488, 508, 508, 510, 510, 510, 512, 512, 512, 518, 554, 554, 554, 594, 598, 598, 598, 611, 611, 611, 647, 647, 647, 684, 684, 684]}, "dispersion_cm-1": {"(ζ, 0, 0)": {"ζ = 0": [0, 0, 0, 103, 123, 123, 125, 152, 152, 168, 168, 168, 174, 174, 174, 188, 191, 191, 191, 198, 198, 198, 212, 212, 214, 240, 240, 240, 253, 253, "…", 609, 613, 613, 641, 641, 652, 652, 652, 702], "ζ = 1/2*": [72, 73, 103, 113, 120, 125, 132, 139, 144, 145, 146, 156, 172, 172, 173, "…", 646, 647, 667, 670, 694], "ζ = 1": [102, 102, 102, 115, 126, 126, 128, 128, 128, 147, 157, 157, 157, 166, 166, 176, 176, 181, 181, 181, 199, 199, 199, 225, 246, 247, 247, 247, 253, 253, 253, 258, 258, "…", 594, 598, 598, 598, 611, 611, 611, 647, 647, 647, 684, 684, 684]}, "(ζ, ζ, 0)": {"ζ = 0": [0, 0, 0, 103, 123, 123, 125, 152, 152, 168, 168, 168, 174, 174, 174, 188, 191, 191, 191, 198, 198, 198, 212, 212, 214, 240, 240, 240, 253, 253, "…", 609, 613, 613, 641, 641, 652, 652, 652, 702], "ζ = 1/4*": [48, 52, 92, 102, 120, 120, 125, 145, 149, 150, 152, 156, 175, 177, 180, "…", 639, 653, 656, 663, 696], "ζ = 1/2": [86, 86, 102, 102, 113, 113, 130, 130, 146, 146, 161, 161, 172, 172, 177, 177, 186, 186, 198, 198, 200, 200, 211, 211, 220, 220, 231, 231, 240, 240, "…", 609, 609, 623, 623, 633, 633, 656, 656, 681, 681]}, "(ζ, ζ, ζ)": {"ζ = 0": [0, 0, 0, 103, 123, 123, 125, 152, 152, 168, 168, 168, 174, 174, 174, 188, 191, 191, 191, 198, 198, 198, 212, 212, 214, 240, 240, 240, 253, 253, "…", 609, 613, 613, 641, 641, 652, 652, 652, 702], "ζ = 1/2*": [93, 93, 93, 93, 109, 109, 109, 109, 156, 156, 156, 156, 188, 188, 188, 188, 188, 188, 188, 188, 211, 211, 211, 211, 229, 229, 229, 229, 248, 248, 248, 248, 253, 253, 253, 253, 280, 280, 280, 280, 288, 288, 288, 288, 290, 290, 290, 290, 330, 330, 330, 330, 333, 333, 333, 333, 349, 349, 349, 349, "…", 514, 514, 514, 514, 571, 571, 571, 571, 605, 605, 605, 605, 625, 625, 625, 625, 668, 668, 668, 668], "ζ = 1": [102, 102, 102, 115, 126, 126, 128, 128, 128, 147, 157, 157, 157, 166, 166, 176, 176, 181, 181, 181, 199, 199, 199, 225, 246, 247, 247, 247, 253, 253, 253, 258, 258, "…", 594, 598, 598, 598, 611, 611, 611, 647, 647, 647, 684, 684, 684]}}, "density_of_states": {"bin_width_cm-1": 40, "percent_of_modes": [0, 1, 4, 5, 8, 7, 9, 9, 10, 10, 11, 4, 10, 1, 4, 5, 3, 1]}, "mean_frequency_cm-1": 358, "mean_frequency_by_element_cm-1": {"Y": 200, "Sc": 285, "O": 422}, "debye_temperature_of_the_mean_frequency_K": 688, "widest_gap_cm-1": 20, "branch_groups": [{"branches": 104, "range_cm-1": [0, 518], "kinetic_energy_percent": {"O": 55, "Sc": 33, "Y": 11}}, {"branches": 16, "range_cm-1": [538, 702], "kinetic_energy_percent": {"O": 90}}], "zero_point_energy_meV_per_atom": 66.7, "vibrational_free_energy_meV_per_atom": {"50 K": 67, "100 K": 66, "200 K": 59, "298 K": 45, "600 K": -34, "1000 K": -195}, "vibrational_entropy_J_per_K_mol_atoms": {"50 K": 0.5, "100 K": 3.0, "200 K": 10.2, "298 K": 17.1, "600 K": 32.2, "1000 K": 44.4}, "isochoric_heat_capacity_J_per_K_mol_atoms": {"50 K": 1.5, "100 K": 6.3, "200 K": 14.9, "298 K": 19.2, "600 K": 23.3, "1000 K": 24.3}, "isochoric_specific_heat_at_298_K_J_per_g_K": 0.601, "mean_on_site_force_constant_N_per_m": {"Y": 272, "Sc": 249, "O": 184}, "rms_displacement_along_one_axis_at_298_K_Å": {"Y": 0.065, "Sc": 0.063, "O": 0.073}, "rms_displacement_along_one_axis_at_0_K_Å": {"Y": 0.035, "Sc": 0.04, "O": 0.054}}, "structure": {"cell": {"a": 10.032}, "sites": [["Y", "8a", 0, 0, 0], ["Sc", "24d", 0.2804, 0, 0.25], ["O", "48e", 0.1022, 0.1484, 0.6318]], "relaxed_in": "r²SCAN", "starting_structure": "an ordered model of a disordered alloy, made by putting other elements into a structure from the Materials Project or the Crystallography Open Database and relaxing it with the learned potential PET-OMat"}, "ground_state": {"method": "r²SCAN", "program": "dft", "energy_above_hull_meV_per_atom": 33, "magnetic_order": "none"}, "notes_on_the_results": {"notes": ["The zone's boundary is listed only where a wave doubles the cell. The softest mode there has 47% of its kinetic energy on Y, 33% on Sc and 20% on O, and moves the atoms mostly across the wavevector. Y moves furthest."]}, "run_times": {"this_property": ["r²SCAN single point (40 atoms, 32 k-points): 26 s on 4 vCPUs (AMD EPYC).", "r²SCAN single point, 48 runs: from 23 s (40 atoms, 32 k-points) to 54 s (80 atoms, 16 k-points) on 16 vCPUs (AMD EPYC), summing to 32 min.", "r²SCAN DFPT permittivity and Born charges with their ground state (40 atoms, 3×3×3 k-mesh, further k-points of its own for the field's response): 27 s on 16 vCPUs (AMD EPYC).", "phonopy, phonon spectrum and thermal properties from given force constants (40 atoms): 6 s on 4 vCPUs (AMD EPYC).", "phonopy, phonon density of states from given force constants (40 atoms): 2 s on 4 vCPUs (Intel Xeon).", "phonopy, phonon dispersion from given force constants (40 atoms): 2 s on 4 vCPUs (Intel Xeon).", "Together these used 8.8 vCPU-hours."]}}